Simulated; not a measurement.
{"formula": "K5OsO6", "space_group": "C2/m", "property": "relaxed structure and formation energy", "method": {"name": "r²SCAN", "program": "dft", "known_error": "On oxides and halides in our tests, it missed measured formation enthalpies by 0.07 eV per atom and volumes by 1% on average. Its competing phases and elements may have used any of our builds. Put on one zero, their energies agreed within 0.13 meV per atom in nine of ten, but about one magnetic run in fifty ended in another state."}, "notes": ["A learned potential took the relaxation's first steps, and DFT finished it. No distortion of lower symmetry was looked for, except any that an order of spins or orbitals brings, so the crystal may be unstable against one.", "The values with spin–orbit coupling rest on a further run, with no atom moved and the spins started along c. All the others leave it out.", "The hull is built from a list of measured and predicted phases of these elements, in the same method. Most of those were relaxed by a learned potential and then loosely by DFT, which in a few left the potential's cell as it was.", "In our tests the cohesive energies of 22 transition metals missed by 0.4 eV per atom on average, and a compound carries its elements' errors in proportion.", "A label such as K1 counts that element's sites, in the structure's order.", "The formation energy is relative to bcc K, hcp Os and O₂ molecules.", "Our list of phases has no other structure of this formula, so none was compared.", "Its gap is called direct or indirect in the zone of the magnetic cell, which is twice as large as the crystal's primitive cell and folds its bands.", "The magnetic orders were compared without spin–orbit coupling, which is strong on Os, and can change which is lowest.", "r²SCAN can choose the wrong magnetic order, or give one to a crystal that really has none."], "caution": "Some of these results are doubtful; see the notes after them.", "values": {"formation_energy_eV_per_atom": -1.545, "energy_above_hull_meV_per_atom": 0, "cohesive_energy_eV_per_atom": 4.0, "band_gap_eV": 0.24, "gap_is_direct": false, "least_direct_gap_eV": 0.27, "density_g_per_cm3": 4.04, "volume_Å3_per_atom": 16.52, "magnetic_order": "antiferromagnetic", "kind_of_order_is_decided_in_this_method": true, "net_moment_μB_per_formula_unit": 0.0, "formation_energy_with_spin_orbit_eV_per_atom": -1.548, "band_gap_with_spin_orbit_eV": 0.24, "dimensions_of_bonding": 3, "is_polar": false, "nearest_neighbours_Å": {"Os–O": 1.86, "K–O": 2.59}, "neighbours": {"K1": "6 O (4 at 2.59 and 2 at 3.25 Å)", "K2": "6 O (2 at 2.59, 2 at 2.62 and 2 at 3.13 Å)", "K3": "6 O (2 at 2.64 and 4 at 2.67 Å)", "Os": "6 O (2 at 1.86 and 4 at 1.93 Å) [OsO₆ octahedron]", "O1": "1 Os at 1.86 Å and 5 K (2 at 2.62, 2 at 2.67 and 1 at 3.25 Å)", "O2": "1 Os at 1.93 Å and 5 K (4 at 2.59 to 2.67 and 1 at 3.13 Å)"}, "shortest_distances_of_other_pairs_Å": {"K–K": 3.55, "K–Os": 3.57}, "lowest_mixture_of_other_formulas": [{"formula": "K4OsO6", "space_group": "R-3c", "share_of_atoms": 0.458, "formation_energy_eV_per_atom": -1.566, "structure_is_from": "Alexandria"}, {"formula": "K4OsO5", "space_group": "P-1", "share_of_atoms": 0.417, "formation_energy_eV_per_atom": -1.57, "structure_is_by_analogy": true}, {"formula": "K2O", "space_group": "Fm-3m", "share_of_atoms": 0.125, "formation_energy_eV_per_atom": -1.167, "structure_is_from": "the Materials Project"}], "energy_above_that_mixture_meV_per_atom": -27}, "structure": {"cell": {"a": 6.333, "b": 10.868, "c": 6.139, "beta": 110.22}, "sites": [["K", "2a", 0, 0, 0], ["K", "4g", 0, 0.33, 0], ["K", "4h", 0, 0.1661, 0.5], ["Os", "2d", 0, 0.5, 0.5], ["O", "4i", 0.322, 0, 0.6865], ["O", "8j", 0.1885, 0.3744, 0.6947]], "relaxed_in": "r²SCAN", "before_relaxation": {"source": "a calculated one, made by putting other elements into a structure from the Materials Project or the Crystallography Open Database and relaxing it with the learned potential PET-OMat", "space_group": "C2/m", "cell": {"a": 6.45, "b": 11.025, "c": 6.299, "beta": 110.77}, "sites": [["K", "2a", 0, 0, 0], ["K", "4g", 0, 0.3355, 0], ["K", "4h", 0, 0.1668, 0.5], ["Os", "2d", 0, 0.5, 0.5], ["O", "4i", 0.3189, 0, 0.6854], ["O", "8j", 0.1873, 0.3759, 0.6933]]}}, "notes_on_the_results": {"notes": ["The relaxed crystal is itself among the listed phases, one built by analogy with a form of Na₅OsO₆.", "Spin–orbit coupling changes the gap by at most a third, and on average narrows the direct gaps by under a third of the least one, so the bands are taken not to be inverted by it.", "Without a U, the gap in r²SCAN of a compound with moments on an open d shell can be several times too narrow."]}, "run_times": {"relaxation_and_ground_state": ["The learned potential PET-MAD, first guess at the structure, which DFT may not use (12 atoms): 11 s on 4 vCPUs (AMD EPYC).", "r²SCAN single point, 2 runs (12 atoms): 11 s (135 k-points, light settings) and 12 s (60 k-points, spin-polarised) on 4 vCPUs.", "r²SCAN single point, 13 runs (spin-polarised): from 9 s (12 atoms, 135 k-points, light settings) to 43 s (24 atoms, 256 k-points) on 16 vCPUs (Intel Xeon), summing to 4.2 min.", "r²SCAN relaxation (12 atoms, 216 k-points, spin-polarised, 8 steps): 18 s on 16 vCPUs (AMD EPYC).", "r²SCAN single point with band energies, 3 runs (24 atoms, spin-polarised): from 6 s (32 k-points, bands at 14 k-points) to 85 s (256 k-points, bands at 121 k-points) on 16 vCPUs, summing to 2.6 min.", "r²SCAN+SOC single point with band energies, 2 runs (24 atoms, 32 k-points): 25 s (bands at 14 k-points) and 58 s (with a search for the band edges over many further k-points) on 16 vCPUs.", "Together these used 2.3 vCPU-hours."]}}